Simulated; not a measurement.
{"formula": "Pr2MgIrO6", "space_group": "P2_1/c", "property": "orbital make-up of the electronic states", "method": {"name": "r²SCAN, with Löwdin's projections of the states", "program": "our DFT code", "known_error": "In our tests on 61 crystals, our DFT code and VASP agreed within 0.05 eV on a centre and 1 point on a share nine times in ten, but another choice of orbitals often changes a share by 10 to 60% of itself, and typically moves a centre by 0.1 eV, or by 0.3 for an early metal's d and 0.7 for a metal's p."}, "notes": ["Our DFT code projects the states on free atoms' orbitals, made orthogonal by Löwdin's method, and our own script averages over energy, so counts and shares are approximate.", "A shell's centre is the mean energy of the middle 80% of its filled states, over all its element's atoms, and its marks are the means around their 10% and 90% points. Its count includes its share of the bonds, so a formally empty shell has one too.", "What a shell has below the lowest energy that is counted, as in the 2s bands of N, O and F, is left out, so its count can be short.", "Energies are from the valence-band top, and states are counted down to −12 eV. A shell may have gaps between its marks, so its centre is a mean and needn't be a level. Weight in a distant band can pull a mark far out, and the centre too.", "The shares of the highest filled and the lowest empty state are means over any states that are degenerate with them. Those within 0.3 eV can differ, since a flatter band nearby can outweigh that state.", "The rest of the states lies in shells that aren't named, such as most elements' outer s, or in no orbital, as between the atoms. Most metals' empty p shells aren't projected on, so their neighbours' counts and shares take in part of that weight.", "The d shell of Pr is wide enough to take in part of the neighbours' states, so its weight in the filled states can be too high.", "These states are calculated without spin–orbit coupling, which would split Ir 5d.", "The remaining notes are on the crystal's structure and ground state.", "Pr is calculated as trivalent, with its 4f electrons held in the core, so their moment and levels are left out. Its PAW file is pslibrary's, regenerated with an added f projector that was set by agreement with VASP.", "Pr's filled 4f level can really lie above the anions' bands, and narrow the gap greatly.", "r²SCAN can choose the wrong magnetic order, or give one to a crystal that really has none."], "caution": "The crystal's structure or ground state is in some doubt; see the notes after the results.", "structure": {"cell": {"a": 5.521, "b": 5.704, "c": 9.592, "beta": 125.47}, "sites": [["Pr", "4e", 0.2641, 0.0548, 0.7485], ["Mg", "2a", 0, 0, 0], ["Ir", "2d", 0.5, 0, 0.5], ["O", "4e", 0.1654, 0.0213, 0.2529], ["O", "4e", 0.253, 0.7084, 0.0489], ["O", "4e", 0.3468, 0.2124, 0.0459]], "relaxed_in": "r²SCAN", "starting_structure": "a calculated one from the Materials Project"}, "values": {"filled_shells": {"Pr 5d": {"electrons_per_atom": 1.2, "centre_eV": -4.31, "lower_mark_eV": -6.3, "upper_mark_eV": -1.9}, "Ir 5d": {"electrons_per_atom": 6.7, "centre_eV": -3.56, "lower_mark_eV": -6.5, "upper_mark_eV": -0.3}, "O 2p": {"electrons_per_atom": 5.0, "centre_eV": -3.9, "lower_mark_eV": -6.3, "upper_mark_eV": -1.9}}, "shares_within_0.3_eV_of_the_valence_band_top_percent": {"Ir 5d": 56, "O 2p": 38, "Pr 5d": 4, "the rest": 2}, "shares_within_0.3_eV_of_the_conduction_band_bottom_percent": {"Ir 5d": 61, "O 2p": 33, "Pr 5d": 4, "the rest": 2}, "shares_of_the_highest_filled_state_percent": {"Ir 5d": 55, "O 2p": 41, "Pr 5d": 3, "the rest": 1}, "shares_of_the_lowest_empty_state_percent": {"Ir 5d": 65, "O 2p": 27, "Pr 5d": 5, "the rest": 2}, "other_spins_edge_below_the_valence_band_top_eV": 0.12, "other_spins_edge_above_the_conduction_band_bottom_eV": 2.68, "top_and_bottom_have_opposite_spins": false}, "ground_state": {"method": "r²SCAN", "program": "our DFT code", "energy_above_hull_meV_per_atom": 0, "magnetic_order_without_4f_moments": "ferromagnetic", "kind_of_order_is_decided_in_this_method": false}, "notes_on_the_results": {"notes": ["The remaining notes are on the crystal's structure and ground state.", "The magnetic order is undecided, since the lowest states are too close to rank with confidence.", "The gap depends on the order: in r²SCAN and on the same k-points, another state, with opposed spins and no net moment, has a gap that is 0.17 eV wider.", "Without a U, the gap in r²SCAN of a compound with moments on an open d shell can be several times too narrow.", "The ground state leaves out spin–orbit coupling, which is strong on Ir, and can change or remove the moments, and with them the order and any gap.", "A further run with spin–orbit coupling ended with markedly other moments than the ground state's, which may or may not be the coupling's doing."]}, "run_times": {"this_property": ["Our DFT code, r²SCAN single point with density of states (20 atoms, 120 k-points, 700-point k-mesh for the density of states, spin-polarised): 2.0 min on 16 vCPUs (AMD EPYC)."]}}